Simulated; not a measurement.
{"material": "amorphous Hf₆₉Al₂₆Y₅ oxide", "family": "amorphous high-κ oxides", "design": {"base": "Hf", "second": "Y", "second_percent": 5, "third": "Al", "third_percent": 26, "fourth": null, "fourth_percent": 0, "nitrogen": 0}, "nominal_atomic_percent": {"Al": 9.14, "Hf": 24.25, "O": 64.85, "Y": 1.76}, "method": "The learned potential PET-MAD-S 1.6 cooled 6 melts of about 99 atoms (starting temperature 3800 to 4500 K) at 83 to 99 K/ps, with its pressure corrected to DFT's, to 45% of their starting temperature, and then to 300 K in a few ps. r²SCAN+rVV10 then relaxed each glass's atoms and volume at 0 K. Springs kept the hot anions from pairing. So fast a quench leaves more disorder than a real glass has, and the composition may really crystallise or unmix. VASP then calculated the cells in r²SCAN+rVV10 at one k-point, without spin. A cell counts as relaxed if no force is over 0.15 eV/Å. A learned potential proposes how the ions follow a strain or a field, and directions in which it slides are pinned. That can leave one cell's modulus a fifth too high. The moduli are Voigt's averages, an upper bound. Neighbours are counted within 1.32 times the cation's usual distance to its three nearest anions, and their means are over the cations. The mean bond length averages each kind of bond's median. The formation energy is from the elements' crystals and molecules, whose runs had their own cutoff and k-meshes, with no correction. The electrons' responses are plain r²SCAN's. The spectrum is of independent electrons on a finer mesh, with the empty bands raised by HSE06's shift. Tauc's line is fitted where α is 30,000 to 200,000 per cm, and no gap is given where it ends well below the cells' lowest transitions. The index is at 633 nm, from ε∞ in a finite field, with that spectrum's dispersion.", "check_against_measurements": {"summary": "Against measurements on dense films and bulk glasses of oxides and oxynitrides, this method's mean error, and its root-mean-square error in a change, were: density 1% low and 5% (45 cases); Young's modulus 18% low and 21% (29 cases); index 1% high and 3% (34 cases); dielectric constant κ 3% low and 37% (76 cases); Tauc gap 13% low and 23% (31 cases, and 1 with no value). Over amorphous materials of all sorts, they were 1% high and 2% for 50 bond lengths, and 1% high and 13% for 53 coordination numbers. No formation energy or thermal conductivity was compared.", "properties": {"density": {"bar": "met", "least_change_taken_as_resolved": "12%"}, "Young's modulus": {"bar": "missed, with an error in a change of 21% (23% among films), against a bar of 11% and 64% for predicting no change", "least_change_taken_as_resolved": "26%"}, "refractive index": {"bar": "missed, with an error in a change of 4.1% among films, against a bar of 3.5% and 19% for predicting no change", "least_change_taken_as_resolved": "7%"}, "dielectric constant κ": {"bar": "missed, with an error in a change of 37% (45% among films), against a bar of 15% and 90% for predicting no change", "least_change_taken_as_resolved": "57%"}, "Tauc gap": {"bar": "missed, with an error in a change of 23%, against a bar of 9% and 39% for predicting no change", "least_change_taken_as_resolved": "26%"}, "mean bond length": {"bar": "missed, with an error in a change of 2.7% among films, against a bar of 2% and 22% for predicting no change", "least_change_taken_as_resolved": "4%"}, "mean coordination number": {"bar": "missed, with an error in a change of 13% (15% among films), against a bar of 10% and 69% for predicting no change", "least_change_taken_as_resolved": "17%"}}}, "density_g_per_cm3": {"mean": 7.963, "standard_error": 0.102, "cells": 6}, "youngs_modulus_gpa": {"mean": 154.893, "standard_error": 10.509, "cells": 6}, "refractive_index": {"mean": 1.995, "standard_error": 0.011, "cells": 4}, "static_dielectric_constant": {"mean": 16.077, "standard_error": 0.159, "cells": 4}, "tauc_gap_ev": {"mean": 5.72, "standard_error": 0.054, "cells": 4}, "mean_coordination": {"mean": 5.952, "standard_error": 0.078, "cells": 6}, "mean_bond_length_angstrom": {"mean": 2.055, "standard_error": 0.006, "cells": 6}, "formation_energy_ev_per_atom": {"mean": -3.624, "standard_error": 0.007, "cells": 6}, "reuss_lower_bound_on_youngs_modulus_gpa": 136.482, "neighbours": {"Al": {"O": {"number": 4.648, "median_distance_angstrom": 1.812}}, "Hf": {"O": {"number": 6.382, "median_distance_angstrom": 2.104}}, "O": {"Al": {"number": 0.654, "median_distance_angstrom": 1.812}, "Hf": {"number": 2.393, "median_distance_angstrom": 2.104}, "Y": {"number": 0.177, "median_distance_angstrom": 2.293}}, "Y": {"O": {"number": 6.8, "median_distance_angstrom": 2.293}}}, "spectrum": {"note": "Near and below the gap it includes the defect states that so fast a quench leaves.", "photon_energy_ev": [4.7, 5.2, 5.7, 6.2, 6.7, 7.2, 7.7, 8.2, 8.7], "epsilon_2": [0.0, 0.0, 0.031, 0.305, 1.15, 2.551, 3.786, 4.529, 4.751]}, "notes_on_the_results": {"remarks": ["HSE06's highest filled and lowest empty levels at Γ, which may be a defect's, lie 5.71, 5.38, 5.61, 5.31 eV apart in the cells. It puts the six levels on each side of the gap 1.13 eV further apart, on average, than r²SCAN does.", "Tauc's line is fitted to the cells' mean r²SCAN spectrum of independent electrons, raised by that much, where α is 30,000 to 200,000 cm⁻¹. α first reaches 10,000 cm⁻¹ at 5.90 eV and 100,000 cm⁻¹ at 6.55 eV.", "The cells' own indices are 1.983, 1.992, 2.025, 1.979, and those cells' mean density is 7.948 g/cm³."]}, "run_times": ["melt and quench on the learned potential PET-MAD-S 1.6 (with VASP's single points, to correct its pressure), 6 runs (97 to 102 atoms): 5,401 to 6,497 s each on 4 vCPUs (AMD EPYC).", "r²SCAN+rVV10 relaxation in VASP, 6 runs (97 to 102 atoms): 341 to 660 s each on 16 vCPUs (AMD EPYC, Intel Xeon).", "r²SCAN response to a field in VASP, 4 runs (97 to 102 atoms): 774 to 1,700 s each on 16 vCPUs (AMD EPYC, Intel Xeon).", "r²SCAN+rVV10 force constants in VASP, 4 runs (97 to 102 atoms): 429 to 878 s each on 16 vCPUs (AMD EPYC).", "r²SCAN+rVV10 elastic constants in VASP, 6 runs (97 to 102 atoms): 644 to 1,321 s each on 16 vCPUs (AMD EPYC, Intel Xeon).", "HSE06 levels in VASP, 4 runs (97 to 102 atoms): 141 to 222 s each on 16 vCPUs (AMD EPYC, Intel Xeon).", "r²SCAN optical spectrum in VASP, 4 runs (97 to 102 atoms): 385 to 1,108 s each on 16 vCPUs (AMD EPYC, Intel Xeon)."]}